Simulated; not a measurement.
{"formula": "CaSc5Al3", "space_group": "P6_3/mcm", "property": "plasma frequency and Fermi velocity", "method": {"name": "r²SCAN", "program": "The DFT code and BoltzTraP2 26.3.1", "known_error": "In our tests on 28 metals, its plasma frequencies missed the measured ones by 13% in the median and were mostly too high, most of all in the magnets Fe and FeSn, at 1.7 and 2.6 times the measured."}, "notes": ["BoltzTraP2 interpolated the bands from 1911 irreducible k-points. The sums over the Fermi surface are at 300 K, without spin–orbit coupling. The plasma frequency is Drude's, unscreened. All electrons are taken to have one mean free path λ, which isn't calculated. Correlations that make electrons heavier are left out.", "These are the figures of the magnetic order that is given, and can change much with that order."], "caution": "The crystal's structure or ground state is in some doubt; see the notes after the results.", "structure": {"cell": {"a": 8.589, "c": 6.285}, "sites": [["Ca", "2b", 0, 0, 0], ["Sc", "4d", "1/3", "2/3", 0], ["Sc", "6g", 0.3337, 0, 0.25], ["Al", "6g", 0.6588, 0, 0.25]], "relaxed_in": "r²SCAN", "starting_structure": "a calculated one from the Alexandria database"}, "values": {"plasma_frequency_eV": 2.16, "rms_fermi_velocity_1e5_m_per_s": 2.35, "resistivity_times_mean_free_path_1e-16_ohm_m2": 28.1, "lowest_plasma_frequency_eV": 1.71, "highest_plasma_frequency_eV": 2.86, "resistivity_times_mean_free_path_along_best_axis_1e-16_ohm_m2": 15.4, "resistivity_times_mean_free_path_along_worst_axis_1e-16_ohm_m2": 48.0, "spin_polarisation_of_current_percent": 19}, "ground_state": {"method": "r²SCAN", "program": "dft", "energy_above_hull_meV_per_atom": 59, "magnetic_order": "ferromagnetic", "kind_of_order_is_decided_in_this_method": false}, "notes_on_the_results": {"notes": ["The plasma frequency is 1.71 eV in the ab plane and 2.86 along c, with a root mean square of 2.16.", "The resistivity times λ is 48.0 × 10⁻¹⁶ Ω m² in the ab plane and 15.4 along c, with a harmonic mean of 28.1.", "The mean plasma frequency is 1.66 eV for the majority spin and 1.37 eV for the minority spin, which add in squares. In these sums the two spins have 0.57 and 0.14 states per eV and atom, with root-mean-square velocities of 2.03 and 3.35 × 10⁵ m/s. With one relaxation time, the current's spin polarisation is 19%, in favour of the majority spin.", "The remaining notes are on the crystal's structure and ground state.", "The magnetic order is undecided, since the lowest states are too close to rank with confidence. DFT often gives a metal weak moments that the real one lacks, so this one's may not be real."]}, "run_times": {"this_property": ["r²SCAN single point with band energies, 14 runs (18 atoms, 288 k-points, spin-polarised): from 30 s (bands at 35 k-points) to 91 s (bands at 637 k-points) on 16 vCPUs (AMD EPYC), summing to 15 min.", "BoltzTraP2, band interpolation and Boltzmann transport, 6 runs (18 atoms): from 3 s (21 bands, 35 irreducible k-points) to 46 s (22 bands, 1,911 irreducible k-points) on 4 vCPUs (AMD EPYC), summing to 74 s.", "Together these used 4.2 vCPU-hours."]}}